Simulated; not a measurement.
{"formula": "BaMg2Zn2Sn2", "space_group": "R-3m", "property": "optical response and colour of a metal", "method": {"name": "r²SCAN", "program": "dft", "known_error": "In our tests on 21 metals, its reflectance near 633 nm missed the measured one by 4 percentage points in the median, but by 19 to 28 in copper, TiN and AuAl₂, and in an earlier test by 38 in VN."}, "notes": ["The spectrum is that of independent particles, without local fields or spin–orbit coupling. The free electrons' damping isn't calculated, but taken as 0.1 eV. The transitions between bands are smeared by 0.1 eV, and their lifetimes, which would smooth peaks and dips, are left out.", "A reflectance is a flat surface's at normal incidence, and the colour is that of its mirror reflection in daylight. They and ε are means over polarisations. The film is free-standing and has that mean ε, and the sunlight is AM1.5G. The sphere is far smaller than the wavelength, and a value for a range is a mean over photon energy.", "The lowest plasmon is taken as the first energy at which ε₁ rises through zero with an ε₂ under 2, or under 5 if that zero is sharp. The strongest peak of energy loss can lie far higher. Over 8 eV ε₁ often grazes zero, so the plasmon can be many eV wide, and another zero could have counted. Its energy hasn't been tested against measurement."], "values": {"unscreened_plasma_energy_of_free_electrons_eV": 3.36, "least_unscreened_plasma_energy_over_polarisations_eV": 2.58, "polarisation_of_plasmon_and_onset": "across c", "lowest_plasmon_eV": 11.15, "interband_onset_eV": 0.32, "reflectance_percent": {"450 nm": 62, "550 nm": 59, "633 nm": 55, "650 nm": 55}, "permittivity_at_633_nm": {"ε1": 9.1, "ε2": 27}, "interband_ε2": {"0.5 eV": 2.7, "0.75 eV": 25, "1 eV": 25, "1.25 eV": 26, "1.5 eV": 31, "2 eV": 28, "3 eV": 18, "5 eV": 2.8}, "colour_CIELAB": {"L*": 81, "a*": -1, "b*": -3, "C*": 3}, "sunlight_absorbed_by_an_opaque_piece_percent": 44, "daylight_through_a_10_nm_film_percent": 14, "width_of_hyperbolic_range_eV": 0.0, "absorption_of_a_small_sphere_in_water_um2_per_um3": {"400 to 700 nm": 9.2, "700 to 1350 nm": 3.2}, "mean_interband_ε2_from_800_to_2500_nm": 23}, "structure": {"cell": {"a": 4.701, "c": 27.41}, "sites": [["Ba", "3a", 0, 0, 0], ["Mg", "6c", 0, 0, 0.1399], ["Zn", "6c", 0, 0, 0.4523], ["Sn", "6c", 0, 0, 0.2491]], "relaxed_in": "r²SCAN", "starting_structure": "a calculated one from the Alexandria database"}, "ground_state": {"method": "r²SCAN", "program": "dft", "energy_above_hull_meV_per_atom": 91, "magnetic_order": "none"}, "notes_on_the_results": {"notes": ["The free electrons' plasma energy is 3.36 eV (3.7 across c and 2.6 along c). The plasmon is given for light polarised across c, where the crystal conducts best. That polarisation's ε₁ first rises through zero at 0.51 eV, but with an ε₂ of 14 that is too damped to count as a plasmon. The lowest zero that is sharp, or has little loss, is the plasmon at 11.15 eV.", "Up to 8 eV, the mean ε₂ of the transitions between bands has local peaks of 31 at 1.5 eV and 31 at 2.2 eV. For light polarised across c, the ε₂ of the transitions between bands first reaches 1 at 0.32 eV. A clear window, in which it stays under 1 just above the plasmon, is looked for only where the plasmon lies under 5 eV.", "At 633 nm, depending on the polarisation, it reflects 58% across c and 49% along c, a contrast of 8 points by the unrounded values.", "The absorption of a small sphere of it in water has no strong, clear peak between 0.5 and 5 eV, but rises to 104 μm² per μm³ by 5 eV. The sphere's plasmon needs ε₁ near −3.5 and a small ε₂.", "From 2.20 eV to 3.59 eV, ε₁ is negative for one polarisation and positive for another. But to count as hyperbolic it has to be larger in size than ε₂ in both, and no such range is 0.05 eV wide. Within that stretch it comes nearest at 3.28 eV, where ε is −13 + 13i across c and 10 + 19i along c."]}, "run_times": {"this_property": ["r²SCAN single point with independent-particle optics (7 atoms, 392 k-points, 96 bands, k·p interpolation between the k-points): 65 s on 4 vCPUs (Intel Xeon)."]}}